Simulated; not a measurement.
{"formula": "AlVO4", "space_group": "I-4", "property": "band gap under pressure", "method": {"name": "r²SCAN, from cells of slightly less and more volume with the shape and atoms relaxed, at 0 K", "program": "dft", "known_error": "In our tests of r²SCAN on nine mostly stiff crystals without moments, the gap's dE/d ln V was on average 1.0 eV from the measured one and its dE/dP 7 meV per GPa, though a soft crystal's error per GPa can be many times that."}, "notes": ["The remaining notes are on the crystal's structure and ground state.", "In our tests on thirteen oxides of pentavalent V, the gap in r²SCAN was from 13% narrower than the measured one to 30% wider, and more often wider."], "caution": "Some of these results are doubtful; see the notes after them.", "structure": {"cell": {"a": 5.547, "c": 7.937}, "sites": [["Al", "2a", 0, 0, 0], ["V", "2c", 0, 0.5, 0.25], ["O", "8g", 0.0438, 0.2536, 0.1267]], "relaxed_in": "r²SCAN", "starting_structure": "a calculated one from the Open Quantum Materials Database"}, "values": {"gap_slope_with_pressure_meV_per_GPa": 360, "gap_slope_with_log_volume_eV": -2.08, "least_direct_gap_slope_with_log_volume_eV": -0.7, "hydrostatic_bulk_modulus_GPa": 5.8}, "ground_state": {"method": "r²SCAN", "program": "dft", "energy_above_hull_meV_per_atom": 40, "band_gap_eV": 3.82, "magnetic_order": "none"}, "notes_on_the_results": {"notes": ["With 0.5% less and more volume (steps of 0.005 in ln V), and the shape and atoms relaxed, the pressure changes by +0.028 and −0.030 GPa, which is a bulk modulus of 5.8 GPa. Each 1% of volume changes a by 0.46% and c by 0.07%.", "The r²SCAN gap changes by +10.3 meV when squeezed and by −10.5 meV when stretched, so dE/d ln V is −2.08 eV and dE/dP is 359.8 meV per GPa.", "The least direct gap changes by +3.5 meV when squeezed and by −3.5 meV when stretched, so its dE/d ln V is −0.70 eV and its dE/dP is 120.5 meV per GPa.", "The usual steps of 2%, with a looser tolerance on the forces, were set aside, since their pressures changed unevenly. That may be the crystal's own response, in which case these results hold only for small changes of volume, or it may be numerical, as where a run ends in a higher electronic state.", "Its elastic constants didn't settle whether the structure is mechanically stable, and these results are for it with its symmetry kept.", "A slope of under 1 eV in the volume is within the method's error, so even its sign is unsure.", "The three cells that give the values were all relaxed in the DFT code. The run times, inputs and messages also cover those of the larger steps.", "The remaining notes are on the crystal's structure and ground state.", "The crystal's relaxation moved far from the starting structure.", "The crystal lies 40 meV per atom above another structure of this formula, one from the Materials Project in space group P-1."]}, "run_times": {"this_property": ["r²SCAN relaxation in a fixed cell, 5 runs (6 atoms, 300 k-points): from 14 s (1 step) to 27 s (5 steps) on 4 vCPUs (Intel Xeon), summing to 1.7 min.", "r²SCAN single point with band energies, 3 runs (6 atoms, bands at 35 k-points): from 7 s (4×4×4 k-mesh) to 9 s (75 k-points) on 4 vCPUs (Intel Xeon), summing to 24 s.", "r²SCAN relaxation in a fixed cell, 3 runs (6 atoms, 300 k-points): from 10 s (1 step) to 18 s (4 steps) on 4 vCPUs (Intel Xeon), summing to 45 s.", "r²SCAN single point with band energies, 2 runs (6 atoms, 4×4×4 k-mesh, bands at 35 k-points): 7 s each on 4 vCPUs (Intel Xeon).", "Together these used 12 vCPU-minutes."]}}